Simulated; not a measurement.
{"formula": "Pr2Ti2O5S2", "space_group": "I4/mmm", "property": "band gap under pressure", "method": {"name": "r²SCAN, from cells of slightly less and more volume with the shape and atoms relaxed, at 0 K", "program": "our DFT code", "known_error": "In our tests of r²SCAN on nine mostly stiff crystals without moments, the gap's dE/d ln V was on average 1.0 eV from the measured one and its dE/dP 7 meV per GPa, though a soft crystal's error per GPa can be many times that; none of those tests used our PAW files with 4f in the core."}, "notes": ["With 4f held in the core, the band edges are those of the other electrons, and the real crystal may have a 4f level between them.", "The remaining notes are on the crystal's structure and ground state.", "Pr is calculated as trivalent, with its 4f electrons held in the core, so their moment and levels are left out. Its PAW file is pslibrary's, regenerated with an added f projector that was set by agreement with VASP.", "Pr's filled 4f level can really lie above the anions' bands, and narrow the gap greatly.", "The gap in r²SCAN is typically 20 to 30% too narrow, by our tests."], "caution": "Some of these results are doubtful; see the notes after them.", "structure": {"cell": {"a": 3.866, "c": 23.421}, "sites": [["Pr", "4e", 0, 0, 0.3351], ["Ti", "4e", 0, 0, 0.0765], ["O", "2a", 0, 0, 0], ["O", "8g", 0, 0.5, 0.0949], ["S", "4e", 0, 0, 0.2029]], "relaxed_in": "r²SCAN", "starting_structure": "a measured one from the Crystallography Open Database"}, "values": {"gap_slope_with_pressure_meV_per_GPa": 5.2, "gap_slope_with_log_volume_eV": -0.67, "least_direct_gap_slope_with_log_volume_eV": -0.67, "hydrostatic_bulk_modulus_GPa": 130}, "ground_state": {"method": "r²SCAN", "program": "our DFT code", "energy_above_hull_meV_per_atom": 0, "band_gap_eV": 1.23, "magnetic_order_without_4f_moments": "none"}, "notes_on_the_results": {"notes": ["With 2% less and more volume (steps of 0.02 in ln V), and the shape and atoms relaxed, the pressure changes by +2.78 and −2.42 GPa, which is a bulk modulus of 130 GPa. Each 1% of volume changes a by 0.23% and c by 0.54%.", "The r²SCAN gap changes by +17 meV when squeezed and by −10 meV when stretched, so dE/d ln V is −0.67 eV and dE/dP is 5.2 meV per GPa. The two sides differ, so that slope is rough.", "The gap stays direct, so the least direct gap has nearly the same slope.", "A slope of under 1 eV in the volume is within the method's error, so even its sign is unsure."]}, "run_times": {"this_property": ["Our DFT code, r²SCAN relaxation in a fixed cell, 7 runs (11 atoms, 256 k-points): from 8 s (3 steps) to 16 s (4 steps) on 16 vCPUs (AMD EPYC), summing to 85 s.", "Our DFT code, r²SCAN single point with band energies, 3 runs (11 atoms, 49 k-points, bands at 29 k-points): 9 s each on 4 vCPUs (AMD EPYC), summing to 27 s.", "Together these used 24 vCPU-minutes."]}}